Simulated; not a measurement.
{"formula": "Sr2ScNbO6", "space_group": "P2_1/c", "property": "Seebeck coefficient against doping and temperature", "of": {"carriers": "holes"}, "method": {"name": "Boltzmann equation at a constant relaxation time, on r²SCAN's bands with spin–orbit coupling", "program": "The DFT code and BoltzTraP2 26.3.1", "known_error": "In our only tests with gaps over 1 eV in r²SCAN, on three oxides and TiCoSb, whose gaps reach 2.2 eV, it fell short of all 14 measured coefficients, typically by a third. Our checks add no k-points between the lines that a note describes, so a value can occasionally be off by several times what they show, above all where many bands cross near an edge, as in a supercell."}, "notes": ["Each mass is that of one parabolic band with as many holes and the same conductivity or Seebeck coefficient.", "The values without an axis are for grains of all orientations side by side. In so low a symmetry the axes are the conductivity's principal ones, which are found anew at each doping and temperature.", "While one sign of carrier conducts, the coefficient depends on how the relaxation time changes with energy, and not on its length. The second set of values has scattering in proportion to the density of states, which in doped crystals missed measurements by more, nearly always falling short, and sometimes had the wrong sign.", "Doping only moves the Fermi level in the static crystal's bands, which is crude at 10²¹ per cm³. Phonon drag and polarons are left out, and whether the crystal can be so doped or so heated isn't calculated.", "The remaining notes are on the crystal's structure and ground state.", "In a wide-gap oxide of Ti, V, Nb, Ta, Mo or W, the gap in r²SCAN is typically 0 to 15% below the measured edge of absorption, by our tests."], "caution": "Some of these results are doubtful; see the notes after them.", "values": {"net_doping_per_cm3": [1e+18, 1e+19, 1e+20, 1e+21], "seebeck_coefficient_microvolt_per_K": {"300 K": [793, 594, 397, 203], "600 K": [857, 658, 460, 262], "900 K": [889, 691, 492, 294]}, "seebeck_coefficient_with_scattering_by_density_of_states_microvolt_per_K": {"300 K": [757, 559, 363, 180], "600 K": [836, 637, 439, 243], "900 K": [872, 674, 475, 278]}, "seebeck_coefficient_by_axis_microvolt_per_K": {"best conducting": {"300 K": [790, 592, 394, 199], "600 K": [851, 653, 454, 256], "900 K": [883, 684, 486, 287]}, "second": {"300 K": [787, 589, 392, 200], "600 K": [863, 664, 466, 268], "900 K": [895, 696, 498, 299]}, "third": {"300 K": [802, 604, 406, 209], "600 K": [856, 658, 460, 262], "900 K": [890, 692, 493, 295]}}, "conductivity_over_relaxation_time_1e18_per_ohm_m_s": {"300 K": [0.0077, 0.077, 0.77, 7.7], "600 K": [0.0072, 0.072, 0.72, 7.2], "900 K": [0.0066, 0.066, 0.66, 6.5]}, "conductivity_over_relaxation_time_by_axis_1e18_per_ohm_m_s": {"best conducting": {"300 K": [0.0083, 0.083, 0.83, 8.3], "600 K": [0.0076, 0.076, 0.76, 7.5], "900 K": [0.0068, 0.068, 0.68, 6.6]}, "second": {"300 K": [0.0076, 0.076, 0.76, 7.4], "600 K": [0.0071, 0.071, 0.71, 7.1], "900 K": [0.0067, 0.067, 0.67, 6.6]}, "third": {"300 K": [0.0071, 0.071, 0.71, 7.3], "600 K": [0.0071, 0.071, 0.7, 7.0], "900 K": [0.0065, 0.065, 0.65, 6.4]}}, "fermi_level_below_the_valence_band_top_eV": {"300 K": [-0.17, -0.11, -0.05, 0.02], "600 K": [-0.4, -0.28, -0.16, -0.03], "900 K": [-0.64, -0.46, -0.28, -0.1]}, "conductivity_mass_in_electron_masses": {"300 K": [3.7, 3.7, 3.7, 3.7], "600 K": [3.9, 3.9, 3.9, 3.9], "900 K": [4.2, 4.2, 4.3, 4.3]}, "seebeck_mass_in_electron_masses": {"300 K": [10, 10, 10, 9.8], "600 K": [8.3, 8.3, 8.3, 8.1], "900 K": [7.1, 7.1, 7.1, 7.0]}, "highest_power_factor_over_relaxation_time_1e10_W_per_m_K2_s": {"300 K": 31, "600 K": 49, "900 K": 57}, "doping_at_that_power_factor_per_cm3": {"300 K": 1e+21, "600 K": 1e+21, "900 K": 1e+21}, "seebeck_coefficient_at_that_power_factor_microvolt_per_K": {"300 K": 203, "600 K": 262, "900 K": 294}, "gap_of_these_bands_eV": 3.53}, "structure": {"cell": {"a": 5.702, "b": 5.706, "c": 9.861, "beta": 125.27}, "sites": [["Sr", "4e", 0.2541, 0.0212, 0.7499], ["Sc", "2a", 0, 0, 0], ["Nb", "2d", 0.5, 0, 0.5], ["O", "4e", 0.1962, 0.0102, 0.2567], ["O", "4e", 0.2613, 0.7166, 0.0313], ["O", "4e", 0.3163, 0.229, 0.032]], "relaxed_in": "r²SCAN", "starting_structure": "a calculated one from the Materials Project"}, "ground_state": {"method": "r²SCAN", "program": "dft", "energy_above_hull_meV_per_atom": 0, "magnetic_order": "none"}, "notes_on_the_results": {"notes": ["The bands have a gap of 3.53 eV, against a gap of 3.54 eV without spin–orbit coupling.", "Within 0.3 eV of their top, the valence bands have maxima at the zone-boundary point k = (0.5, 0.5, −0.5) (one valley, shared by 2 bands), at Γ (one valley, 0.01 eV lower), at the zone-boundary point k = (0, 0, 0.5) (one valley, 0.03 eV lower), at a point near k = (0.18, 0, −0.03) (2 valleys, 0.11 eV lower) and further off at other points. Here k is in the reciprocal axes of the conventional cell. Valleys with a barrier of under 15 meV between them count as one. Where two bands cross, the interpolation can make the crossing look like a valley.", "The sums count the calculated bands' states within 1.2 eV of the band edges, with BoltzTraP2's limit on the Fermi function's argument (fd._FD_XMAX) set to 60. For the second set, our script finds the mean squared velocity at each energy in bins of 0.005 meV, on up to eight randomly shifted k-meshes.", "BoltzTraP2 interpolated the bands from 1,235 k-points that symmetry leaves distinct, and misses further points near the edges by about 1 meV. The crystal's lattice planes lie up to 8.1 Å apart, so each k-point near a band edge was put on a line of 12 across the zone, at right angles to those planes. As a check, the sums were repeated with lines of half as many, and with a Fourier series that is smoother from one line to the next, each time with other random shifts. That changes the given tables of Seebeck coefficients and conductivities by 4% or less, with a coefficient's size taken as at least 86 μV/K and at most 500.", "The highest power factor is sought among the dopings of 10¹⁷ to 10²¹ per cm³ that give the coefficient the carriers' own sign, and leave the Fermi level within 0.5 eV of the gap. At 300, 600 and 900 K it is still rising at one of those limits."]}, "run_times": {"this_property": ["r²SCAN+SOC single point with band energies, 4 runs (20 atoms, 36 k-points): from 22 s (bands at 48 k-points) to 58 s (bands at 131 k-points) on 16 vCPUs (AMD EPYC), summing to 2.8 min.", "r²SCAN+SOC single point with band energies, 4 runs (20 atoms, 36 k-points): from 2.6 min (bands at 211 k-points) to 4.7 min (bands at 212 k-points) on 16 vCPUs (Intel Xeon), summing to 14 min.", "BoltzTraP2, band interpolation and Boltzmann transport, 3 runs (20 atoms, 21 bands): from 29 s to 68 s (both of those: 1,235 irreducible k-points) on 4 vCPUs, summing to 2.6 min.", "BoltzTraP2, band interpolation and search for valleys (20 atoms, 21 bands, 395 irreducible k-points): 3 s on 4 vCPUs (Intel Xeon).", "Together these used 4.6 vCPU-hours."]}}